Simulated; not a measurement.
{"formula": "Tl2TeS8", "space_group": "P-1", "property": "spin–orbit splittings at the band edges", "method": {"name": "r²SCAN with spin–orbit coupling", "program": "dft", "known_error": "In our tests on 11 semiconductors with no atom heavier than tellurium, r²SCAN's split-off energies were typically 5% under the measured ones (in Carrier and Wei, arXiv:cond-mat/0403409), while its gaps are usually too narrow, and its spin splittings have had only one test against measurement (Sakano et al., arXiv:1205.3005)."}, "notes": ["The bands, and so the gap, were made self-consistent with spin–orbit coupling, with no atom moved.", "The crystal has an inversion, which with time reversal keeps every level twofold, so no band's spins are split.", "Coordinates of k are in the reciprocal axes of the conventional cell.", "The remaining notes are on the crystal's structure and ground state.", "The gap in r²SCAN+rVV10 is typically 20 to 30% too narrow, by our tests."], "caution": "The crystal's structure or ground state is in some doubt; see the notes after the results.", "structure": {"cell": {"a": 6.235, "b": 5.963, "c": 9.079, "alpha": 86.11, "beta": 105.93, "gamma": 106.52}, "sites": [["Tl", "2i", 0.4066, 0.063, 0.6757], ["Te", "1a", 0, 0, 0], ["S", "2i", 0.0994, 0.0536, 0.3027], ["S", "2i", 0.1897, 0.4187, 0.3089], ["S", "2i", 0.1841, 0.5101, 0.5163], ["S", "2i", 0.4597, 0.1557, 0.0125]], "relaxed_in": "r²SCAN+rVV10", "starting_structure": "a calculated one from the Alexandria database"}, "values": {"r²SCAN_gap_without_the_coupling_eV": 1.37, "r²SCAN_gap_with_the_coupling_eV": 1.33, "valence_top_at": "zone-boundary point k = (0.5, −0.5, 0)", "conduction_bottom_at": "near k = (−0.17, 0.46, 0.23)", "valence_spin_splitting_meV": 0, "valence_spin_splitting_coefficient_α_eV_Å": 0, "conduction_spin_splitting_meV": 0, "conduction_spin_splitting_coefficient_α_eV_Å": 0}, "ground_state": {"method": "r²SCAN+rVV10", "program": "dft", "energy_above_hull_meV_per_atom": 86, "magnetic_order": "none"}, "notes_on_the_results": {"notes": ["Without the coupling, neither edge is a threefold level that lies clear of the other bands, so no split-off energy is given.", "The remaining notes are on the crystal's structure and ground state.", "The crystal's strongest bonds, judged by their lengths, formed layers before its relaxation, and now form a three-dimensional network."]}, "run_times": {"this_property": ["r²SCAN single point (11 atoms, 36 k-points): 27 s on 4 vCPUs (Intel Xeon).", "r²SCAN single point (11 atoms, 140 k-points): 5 s on 16 vCPUs (AMD EPYC).", "r²SCAN single point with band energies, 3 runs (11 atoms, 36 k-points): from 5 s (bands at 84 k-points) to 11 s (bands at 116 k-points) on 16 vCPUs, summing to 25 s.", "r²SCAN+SOC single point with band energies (11 atoms, 36 k-points, with a search for the band edges over many further k-points): 17 s on 16 vCPUs (Intel Xeon).", "Together these used 14 vCPU-minutes."]}}